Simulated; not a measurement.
{"formula": "YZn3P3", "space_group": "P6_3/mmc", "property": "vacancy", "of": {"defect": "Zn vacancy", "site": ["Zn", "4f", "1/3", "2/3", 0.629], "charge": 0}, "method": {"name": "r²SCAN supercell, relaxed in a fixed cell", "program": "dft", "known_error": "In 25 pure metals the vacancy's energy was 0.3 eV from the measured one on average and up to 1.1 eV off, and five vacancies other than O's in compounds with a gap were 0.2 to 1.1 eV too low; no alloy or metallic compound was checked, and of magnetic compounds only two oxides, whose O vacancies were 0.3 and 0.9 eV too high."}, "notes": ["It is in a supercell of 98 atoms that repeats every 10.5 Å.", "In the compound the chemical potential of Zn is at most its element's, and wherever it is lower, the vacancy costs less by as much.", "This functional tends to spread holes that may really be localised, with a distortion and a deep level, and no starting structure was made to localise a single one.", "Only the neutral defect was calculated, though in a crystal with a gap a charged one may cost less.", "An element's sites are numbered in the order in which the structure lists them."], "caution": "Some of these results are doubtful; see the notes after them.", "values": {"formation_energy_with_its_atom_put_in_its_element_eV": 1.17, "the_same_with_no_atom_moved_eV": 1.79, "element_as": "hcp Zn (space group P6_3/mmc)", "change_of_net_moment_muB": 0.0}, "structure": {"cell": {"a": 3.972, "c": 19.798}, "sites": [["Y", "2a", 0, 0, 0], ["Zn", "2c", "1/3", "2/3", 0.25], ["Zn", "4f", "1/3", "2/3", 0.629], ["P", "2d", "1/3", "2/3", 0.75], ["P", "4f", "1/3", "2/3", 0.0848]], "relaxed_in": "r²SCAN", "starting_structure": "a calculated one from the Materials Project"}, "ground_state": {"method": "r²SCAN", "program": "dft", "energy_above_hull_meV_per_atom": 0, "magnetic_order": "none"}, "notes_on_the_results": {"notes": ["Of the sites that DFT relaxed, the cheapest is Zn2.", "Relaxing moves the nearest atoms: 4 P by 0.03 Å outwards. The distances that shorten by 0.4 Å or more, to under 3.6 Å, are 3 P–Zn from 3.27 to 2.67 Å.", "The crystal's gap in r²SCAN is 0.44 eV, and the vacancy leaves 2.0 holes in the valence band or near it. Electrons or holes crowd the band of so small a cell, and an estimate of that, 0.48 eV, has been taken off the energy. Even so, the vacancy's energy can lie 0.5 eV from a lone one's.", "A learned potential (PET-OMat) gave DFT its first guesses, and found no other low minimum by pushing the atoms around this vacancy. From the undistorted crystal, DFT reached the same energy. Two further starting structures for DFT, on one of the sites, had a new bond between two of the vacancy's anions. Those gave no clearly lower form. Also relaxed: Zn1, 1.13 eV higher (its largest move is P's 0.43 Å).", "The remaining notes are on the crystal's structure and ground state.", "In r²SCAN, a gap as narrow as this crystal's is often half the real one, or less."]}, "run_times": {"this_property": ["The learned potential PET-OMat, relaxations of a supercell with a vacancy (97 atoms, 2 defect positions): 59 s on 16 vCPUs (AMD EPYC).", "r²SCAN relaxation in a fixed cell, 7 runs (12 k-points): from 94 s (97 atoms, 4 steps) to 4.5 min (97 atoms, 8 steps) on 16 vCPUs, summing to 19 min.", "r²SCAN single point, 17 runs: from 9 s (14 atoms, 168 k-points) to 5.1 min (98 atoms, 24 k-points) on 16 vCPUs, summing to 45 min.", "r²SCAN single point (14 atoms, 84 k-points): 27 s on 4 vCPUs (Intel Xeon).", "Together these used 17 vCPU-hours.", "Its runs, timed or not, include those on the perfect crystal, but not any shared ones behind its element's energy."]}}